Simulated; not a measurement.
{"formula": "V5CrSi2", "space_group": "P-4m2", "property": "surface energy and work function", "of": {"face": "(1 1 0)", "termination": "half a plane of Si, with 2 V at 0.83 Å beneath it as cut"}, "method": {"name": "r²SCAN on a slab", "program": "dft", "known_error": "In our r²SCAN tests on four faces of Fe and Ni, work functions were 0.25 to 1.0 eV too low, and Fe's mean surface energy matched measurement; other magnets' are untested."}, "notes": ["The slab was started in the crystal's magnetic order, and no other was tried at the face.", "The surface stress is rough: in our test on one face of a metal, it went from 0.8 to 1.9 N/m with the mesh and the thickness.", "The moments are sizes, for each element's outermost atoms, however deep those lie. Each is within a sphere whose radius is about 0.4 of its atom's shortest bond, so a change in that bond at the face changes the value by that alone.", "The cut leaves half of one plane on each side, and a face that ends in a whole plane can have very different values.", "The cut breaks 32.7 V–Si (2.59 to 2.60 Å), 19.6 V–V (2.35 to 2.85 Å), 13.1 V–Cr (2.85 Å) and 6.5 Cr–Si (2.60 Å) bonds per nm², for the two new faces together.", "The slab is bare and stoichiometric. A learned potential (PET-OMat) chose its cut and starting positions, from which r²SCAN relaxed it. A reconstruction may have been missed, and no other thickness was tried.", "The remaining notes are on the crystal's structure and ground state.", "r²SCAN puts the magnetic metals Cr, Fe and Co too low in energy beside many of their compounds, so one that has been made can seem unstable, most of all where that element is among its competing phases.", "r²SCAN can give a metal moments that are too large, or that the real one lacks, and can choose the wrong order."], "caution": "Some of these results are doubtful; see the notes after them.", "structure": {"cell": {"a": 4.648, "c": 4.649}, "sites": [["V", "1a", 0, 0, 0], ["V", "4k", 0.2525, 0.5, 0.2506], ["Cr", "1d", 0, 0, 0.5], ["Si", "2g", 0, 0.5, 0.7506]], "relaxed_in": "r²SCAN", "starting_structure": "a calculated one from the Open Quantum Materials Database", "slab": {"atoms": 64, "thickness_A": 13.1, "surface_cell": {"a": 6.57, "b": 9.3, "gamma": 90.0}}}, "values": {"surface_energy_J_per_m2": 2.72, "work_function_eV": 4.54, "tensile_surface_stress_averaged_over_directions_N_per_m": 1.8, "outer_atoms_move_out_from_slab_middle_A": {"Si": -0.13}, "moment_within_spheres_of_topmost_atoms_μB": {"V": {"least": 0.96, "greatest": 1.63}, "Cr": 1.84}, "their_moment_within_spheres_in_the_crystal_μB": {"V": 0.0, "Cr": 1.08}}, "ground_state": {"method": "r²SCAN", "program": "dft", "energy_above_hull_meV_per_atom": 1, "magnetic_order": "antiferromagnetic"}, "notes_on_the_results": {"notes": ["Those differ slightly, which adds to the error of any difference between the runs, and can by itself fail a check.", "Another cut of this face gives 2.69 J/m², as the mean of its two sides."]}, "run_times": {"this_property": ["The learned potential PET-OMat, first guess at the structure, which DFT may not use (32 atoms): 9 s on 4 vCPUs (Intel Xeon).", "The learned potential PET-OMat, screening and relaxations of candidate slabs, 4 runs: from 40 s (at most 96 atoms, 1 face) to 1.9 min (at most 128 atoms, 2 faces) on 16 vCPUs (AMD EPYC), summing to 5.0 min.", "r²SCAN relaxation in a fixed cell (96 atoms, 16 k-points, spin-polarised, cell with vacuum, 5 steps): 3.8 h on 16 vCPUs (Intel Xeon).", "r²SCAN relaxation in a fixed cell (96 atoms, 16 k-points, spin-polarised, cell with vacuum, 5 steps): 9.8 h on 32 vCPUs (Intel Xeon).", "r²SCAN single point, with its SCF unconverged, 2 runs (96 atoms, 36 k-points, spin-polarised, cell with vacuum): 2.4 to 4.7 h each on 32 vCPUs (Intel Xeon).", "r²SCAN single point, out of memory (96 atoms, 36 k-points, spin-polarised, cell with vacuum): 7 s on 32 vCPUs (Intel Xeon).", "r²SCAN relaxation in a fixed cell, with its SCF unconverged (96 atoms, 16 k-points, spin-polarised, cell with vacuum): 5.5 h on 16 vCPUs (Intel Xeon).", "r²SCAN single point, 8 runs (spin-polarised): from 76 s (32 atoms, 567 k-points) to 15 min (64 atoms, 81 k-points, cell with vacuum) on 16 vCPUs, summing to 65 min.", "r²SCAN relaxation in a fixed cell, 4 runs (64 atoms, spin-polarised, cell with vacuum): from 7.5 min (24 k-points, 6 steps) to 22 min (36 k-points, 7 steps) on 16 vCPUs (Intel Xeon), summing to 51 min.", "Together these used 723 vCPU-hours.", "These runs were for 6 cuts of its faces together."]}}